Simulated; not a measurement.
{"formula": "Fe2AlO4", "space_group": "I-4m2", "property": "magnetic ground state among collinear orders", "method": {"name": "r²SCAN+U (U = 2.5 eV on Fe)", "program": "dft", "known_error": "On oxides and halides with a U in our tests, it told rightly whether a magnet has a net moment or is an antiferromagnet in 158 of 184, missed measured ordered moments by 0.3 μB on average, and gave an order to 10 of 11 that really have none. Its competing phases and elements may have used any of our builds. Put on one zero, their energies agreed within 0.13 meV per atom in nine of ten, but about one magnetic run in fifty ended in another state."}, "notes": ["The moments are spins alone, and a site's is that within a sphere whose radius is about 0.4 of its atom's shortest bond.", "A label such as O1 counts that element's sites, in the structure's order.", "In our tests on oxides, the gap in r²SCAN with a U missed measured ones by 0.5 eV on average, and was about as often too wide as too narrow.", "With a U, an order of the d orbitals can distort a crystal far more than it really does."], "caution": "Some of these results are doubtful; see the notes after them.", "structure": {"cell": {"a": 5.88, "c": 8.252}, "sites": [["Fe", "8i", 0.2445, 0, 0.3742], ["Al", "2a", 0, 0, 0], ["Al", "2c", 0, 0.5, 0.25], ["O", "8i", 0.2482, 0, 0.1271], ["O", "8i", 0.2542, 0, 0.6231]], "relaxed_in": "r²SCAN+U (U = 2.5 eV on Fe)", "starting_structure": "a calculated one from the Materials Project"}, "values": {"magnetic_order": "antiferromagnetic", "kind_of_order_is_decided_in_this_method": false, "net_moment_μB_per_formula_unit": 0.0, "site_moments_μB": {"Fe": [3.77, -3.77], "O1": [0.17, -0.17], "O2": [0.06, -0.06]}, "list_of_orders": [{"order": "spins opposed in 1/3 of the Fe–Fe pairs at 2.93 Å, all at 5.07 Å and half at 5.09 Å", "energy_meV_per_magnetic_atom": -0.6}, {"order": "parallel spins", "energy_meV_per_magnetic_atom": 0}, {"order": "spins opposed in 2/3 of the Fe–Fe pairs at 2.93 Å, none at 5.07 Å and all at 5.09 Å", "energy_meV_per_magnetic_atom": 10.8}, {"order": "the ground state's order (spins opposed in 1/3 of the Fe–Fe pairs at 2.93 Å, half at 5.07 Å and 3/4 at 5.09 Å)", "energy_meV_per_magnetic_atom": 12.0}]}, "ground_state": {"method": "r²SCAN+U", "program": "dft", "energy_above_hull_meV_per_atom": 63}, "notes_on_the_results": {"notes": ["A like structure relaxes to a lower minimum, which may have another magnetic order, so the kind of order isn't decided.", "By their coarse meshes of k-points, the list's energies can be several meV off.", "In r²SCAN the crystal comes out ferromagnetic instead.", "The crystal's structure is within 0.1 Å of space group Fd-3m.", "The crystal's relaxation began in space group Fd-3m with 14 atoms in the primitive cell, and didn't keep that symmetry.", "Another structure of this formula, one from the Materials Project in space group Imma, which starts out like the crystal and relaxes to a lower minimum, lies 6 meV per atom below the crystal.", "Spins are parallel out to 2.88 Å, and opposed in all of the Fe–Fe pairs at 2.91 Å and in none at 2.95 Å. The spins form (001) layers 2.1 Å apart, two up and two down. In the usual cubic axes of the undistorted crystal, they are (100) layers.", "This is the lowest state found from nine collinear starts. The list's distances and energies, per Fe, are from rougher runs with fewer k-points, on the structure relaxed from parallel spins. With the two compared states relaxed and with the full k-points, this state lies 3.9 meV per Fe below parallel spins. The list leaves out further states, from +24 up.", "This order ends lower than in the list, after a relaxation that shifts atoms by up to 0.04 Å.", "The electrons with a U may settle in several states, and this is the lowest that a search found in this cell. The orbitals with a U have less symmetry than the starting structure, and the atoms were free to follow. A run that starts from free atoms' orbitals, with high parallel spins, ends instead in a metal. That lies 2 meV per atom above the lowest state that a search of the orbitals finds, with both on a starting guess that a learned potential had relaxed and DFT hadn't."]}}